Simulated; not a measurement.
{"formula": "IrSe2", "space_group": "Pnma", "property": "band gap", "method": {"name": "HSE06, without phonons or spin–orbit coupling, but for the values that name the coupling", "program": "dft", "known_error": "In our tests HSE06 closed several narrow gaps, of up to 0.3 eV, and an optical one of 0.75 eV. A zero can also be false where the real crystal has a lower symmetry."}, "notes": ["The calculation keeps the crystal's symmetry, so it could miss a gap that needs orbitals or charges to order, or atoms to pair.", "The remaining notes are on the crystal's structure and ground state.", "A crystal with this formula and space group has been made, but this one began from another, predicted structure, and needn't have the same arrangement of atoms."], "caution": "The crystal's structure or ground state is in some doubt; see the notes after the results.", "values": {"band_gap_eV": 0.0, "band_gap_with_spin_orbit_eV": 0.0}, "measured": ["Measured on IrSe2 (orthorhombic, Pnma): optical gap 1.0 eV (polycrystal, p-type, approximate value)."], "structure": {"cell": {"a": 12.444, "b": 3.746, "c": 5.115}, "sites": [["Ir", "4c", 0.1348, 0.25, 0.0278], ["Se", "4c", 0.3088, 0.25, 0.8066], ["Se", "4c", 0.4475, 0.25, 0.2707]], "relaxed_in": "r²SCAN", "starting_structure": "a calculated one from the Alexandria database"}, "ground_state": {"method": "r²SCAN", "program": "dft", "energy_above_hull_meV_per_atom": 33, "band_gap_eV": 0.0, "band_gap_with_spin_orbit_eV": 0.0, "magnetic_order": "none"}, "notes_on_the_results": {"notes": ["The valence and conduction bands overlap, by at least 0.36 eV.", "When HSE06 is made self-consistent with spin–orbit coupling, any gap is still under 0.05 eV.", "The remaining notes are on the crystal's structure and ground state.", "The crystal lies 33 meV per atom above another structure of this formula, a measured one (COD 9009096) in space group Pnma too but with its atoms arranged differently."]}, "run_times": {"this_property": ["HSE06 single point with band energies (12 atoms, 72 k-points, bands at 10 k-points): 45 s on 16 vCPUs (AMD EPYC).", "HSE06 single point (12 atoms, 72 k-points): 26 s on 16 vCPUs (AMD EPYC).", "HSE06+SOC single point with band energies (12 atoms, 72 k-points, bands at 2 k-points): 3.6 min on 32 vCPUs (AMD EPYC).", "Together these used 2.3 vCPU-hours."]}}